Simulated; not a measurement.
{"formula": "ZrCoRuSn", "space_group": "F-43m", "property": "magnetocrystalline anisotropy and orbital moments", "method": {"name": "r²SCAN with spin–orbit coupling, in the projected form, by second variation, summed by tetrahedra", "program": "dft", "known_error": "On 20 ferromagnetic metals in our tests, given their measured structures and orders, it had the measured easy direction for 16 and the anisotropy constant within a factor of two for 10, but another order can reverse its sign. r²SCAN has no unique form for spins that can tilt. On 60 random magnets with small cells, in the DFT code but with smearing, older PAW data and coarser k-meshes, the spin–orbit part in its multicollinear form, which we trust less, differed from the projected form's by a median of 21%, and had the other sign for 6. In the projected form, second variation came within 10% of self-consistent runs for 56 of the 58 of those that had both."}, "notes": ["The anisotropy is for 0 K, and includes the dipolar energy. We haven't tested the orbital moments against measurements.", "The remaining notes are on the crystal's structure and ground state.", "r²SCAN puts the magnetic metals Cr, Fe and Co too low in energy beside many of their compounds, so one that has been made can seem unstable, most of all where that element is among its competing phases.", "r²SCAN can give a metal moments that are too large, or that the real one lacks, and can choose the wrong order."], "structure": {"cell": {"a": 6.378}, "sites": [["Zr", "4a", 0, 0, 0], ["Co", "4c", 0.25, 0.25, 0.25], ["Ru", "4d", 0.75, 0.75, 0.75], ["Sn", "4b", 0.5, 0.5, 0.5]], "relaxed_in": "r²SCAN", "starting_structure": "a calculated one from the Open Quantum Materials Database"}, "values": {"anisotropy_constant_MJ_per_m3": -0.37, "anisotropy_energy_meV_per_magnetic_atom": -0.15, "easy_plane_at_right_angles_to": "c", "direction_is_clear_of_the_k_point_error": true, "orbital_moments_μB": {"spins along c": {"Co": 0.053, "Ru": 0.012}, "spins along a": {"Co": 0.052, "Ru": 0.009}}}, "ground_state": {"method": "r²SCAN", "program": "dft", "energy_above_hull_meV_per_atom": 64, "magnetic_order": "antiferromagnetic"}, "notes_on_the_results": {"notes": ["In the calculated order, spins are opposed in 2/3 of the Co–Co pairs at 4.51 Å and in none at 6.38 Å. The real crystal's pattern can be another.", "Spin–orbit coupling is added to the collinear state by second variation. In r²SCAN the spin moments within atomic spheres are Co ±1.48, Ru ±0.20 μB.", "The spins lie in the plane at right angles to c. Along c they cost 0.148 meV per magnetic atom more, so K = −0.367 MJ/m³, to within about 0.017 from the k-points and how they are summed. The order has less symmetry than the crystal, and this is for the domain whose spins are reversed by the shortest step along [011] and kept by that along [110].", "In meV per magnetic atom, the energy along a less that along c is made of −0.139 from spin–orbit coupling in second variation with smearing, −0.001 from removing the smearing and −0.008 from the dipolar fields between the atoms (without a sample's shape). Half the change in each element's spin–orbit energy is Zr −0.021, Co −0.091, Ru −0.065, Sn +0.047. That splits what two elements cause together equally between them, and would add up to the first part if second order were exact.", "Orbital moments are means over a site's atoms, projected on orthogonalised (Löwdin) atomic orbitals, in second variation, and positive where parallel to the atom's spin.", "The dipolar part is summed over the spin density of the run without spin–orbit coupling. It leaves out each atom's field on itself, taking an atom to be all the points that lie nearest to it.", "In its projected form, r²SCAN sees the spin density only along the direction that is being tested, so a tilt of the spins away from that direction has no exchange field.", "The finest k-mesh has 2,048 points. The directions' energies are summed on it by tetrahedra, which have no smearing but converge more slowly with the k-mesh. The density, the spin and orbital moments and the elements' shares have a Gaussian smearing of 0.1 eV. The PAW data and the cutoff, of 561 eV, are the defaults of the DFT code."]}, "run_times": {"this_property": ["r²SCAN single point (8 atoms, 256 k-points, spin-polarised): 76 s on 4 vCPUs (Intel Xeon).", "NumPy and SciPy, dipolar sum over the spin density: 10 s on 4 vCPUs (Intel Xeon).", "r²SCAN single point with force-theorem magnetic anisotropy, continued from the converged state (8 atoms, 256 k-points, 2,048-point k-mesh for the non-self-consistent bands, spin-polarised): 11 min on 4 vCPUs (Intel Xeon).", "Together these used 51 vCPU-minutes."]}}